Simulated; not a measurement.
{"formula": "Ti3V3C", "space_group": "Fd-3m", "property": "magnetic moments under pressure", "method": {"name": "r²SCAN, from cells of slightly less and more volume with the shape and atoms relaxed, at 0 K", "program": "dft", "known_error": "In our tests of r²SCAN on three strongly magnetic metals, the net moment's fall with pressure was within 12% of the measured one in two of them, but three times too small in YFe₂, and in 29 crystals whose d ln m/d ln V was 1 or more, another meta-GGA found no magnetic order in half, and typically differed by a factor of two in the rest."}, "notes": ["The remaining notes are on the crystal's structure and ground state.", "r²SCAN can give a metal moments that are too large, or that the real one lacks, and can choose the wrong order."], "values": {"log_moment_slope_with_log_volume": 8.88, "hydrostatic_bulk_modulus_GPa": 156}, "structure": {"origin_choice": 2, "cell": {"a": 11.544}, "sites": [["Ti", "48f", 0.4395, 0.125, 0.125], ["V", "16c", 0, 0, 0], ["V", "32e", 0.2068, 0.2068, 0.2068], ["C", "16d", 0.5, 0.5, 0.5]], "relaxed_in": "r²SCAN", "starting_structure": "a calculated one from the Alexandria database"}, "ground_state": {"method": "r²SCAN", "program": "dft", "energy_above_hull_meV_per_atom": 115, "magnetic_order": "ferromagnetic"}, "notes_on_the_results": {"notes": ["With 2% less and more volume (steps of 0.02 in ln V), and the shape and atoms relaxed, in the same magnetic order, the pressure changes by +3.24 and −3.01 GPa, which is a bulk modulus of 156 GPa.", "The integral of the spin density's size, which is 0.27 μB per atom, changes by −18.20% when squeezed and by +17.32% when stretched, so d ln m/d ln V is 8.88. The net moment changes by −0.001 and −0.069 μB per formula unit."]}, "run_times": {"this_property": ["r²SCAN relaxation in a fixed cell, 3 runs (28 atoms, 6×6×6 k-mesh, spin-polarised): from 52 s (3 steps) to 91 s (2 steps) on 16 vCPUs (AMD EPYC), summing to 3.5 min."]}}